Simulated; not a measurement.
{"formula": "CaYPuO6", "space_group": "P-31c", "property": "magnetic ground state among collinear orders", "method": {"name": "r²SCAN+U (U = 1 eV on Pu)", "program": "dft", "known_error": "Our tests don't give its error for the magnetic order of a compound of Np or Pu, and it can choose the wrong order, or give one to a crystal that really has none."}, "notes": ["The moments are spins alone, and a site's is that within a sphere whose radius is about 0.4 of its atom's shortest bond.", "The values with spin–orbit coupling rest on a further run, with no atom moved and the spins started along c. All the others leave it out. A small change in an actinide's spin doesn't show that the coupling matters little.", "The moments on plutonium are the spins alone, without the orbital moment, which opposes the spin and is usually as large or larger. The real moments on plutonium, and their order, may be quite different, or they may vanish.", "With spin–orbit coupling a gap in r²SCAN+U is usually too narrow, so it needn't be nearer the real one than the gap without."], "caution": "Some of these results are doubtful; see the notes after them.", "structure": {"cell": {"a": 5.724, "c": 9.383}, "sites": [["Ca", "2b", 0, 0, 0], ["Y", "2c", "1/3", "2/3", 0.25], ["Pu", "2d", "2/3", "1/3", 0.25], ["O", "12i", 0.034, 0.3748, 0.6362]], "relaxed_in": "r²SCAN+U (U = 1 eV on Pu)", "starting_structure": "a calculated one from the Alexandria database"}, "values": {"magnetic_order": "ferromagnetic", "kind_of_order_is_decided_in_this_method": false, "net_moment_μB_per_formula_unit": 1.0, "magnetisation_T": 0.088, "site_moments_μB": {"Pu": 1.24, "O": -0.08}, "with_spin_orbit": {"sizes_of_spin_moments_μB": {"Pu": 1.12}, "net_spin_moment_μB_per_formula_unit": 0.96}, "without_it_on_the_same_k_points": {"sizes_of_spin_moments_μB": {"Pu": 1.24}, "net_spin_moment_μB_per_formula_unit": 1.0}, "list_of_orders": [{"order": "parallel spins", "energy_meV_per_magnetic_atom": 0}, {"order": "spins opposed in 1/4 of the Pu–Pu pairs at 5.73 Å", "energy_meV_per_magnetic_atom": 0.2}, {"order": "spins opposed in half of the Pu–Pu pairs at 5.73 Å", "energy_meV_per_magnetic_atom": 0.5}, {"order": "spins opposed in 7/12 of the Pu–Pu pairs at 5.73 Å", "energy_meV_per_magnetic_atom": 0.7}]}, "ground_state": {"method": "r²SCAN+U", "program": "dft", "energy_above_hull_meV_per_atom": 111}, "notes_on_the_results": {"notes": ["By their coarse meshes of k-points, the list's energies can be several meV off.", "The lowest orders that were compared lie within 1 meV per magnetic atom of each other, so in this method the crystal would order only below about 10 K, if at all, unless other pairs of spins couple more strongly.", "The magnetic order is undecided, since the lowest states are too close to rank with confidence. One of them has opposed spins and no net moment, and the values are for another.", "This is the lowest state found from seven collinear starts. The list's distances and energies, per Pu, are from rougher runs with fewer k-points, on the structure relaxed from parallel spins. With the full k-points, and relaxed only where that promised a gain, the best other state lies 0.2 meV per Pu higher. The gap depends on the order: in r²SCAN+U and on the same k-points, another state, with opposed spins and no net moment, has a gap that is 0.06 eV wider. The list leaves out further states, from +0.8 up.", "The electrons with a U may settle in several states, and this is the lowest that a search found in this cell."]}}